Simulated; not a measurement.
{"formula": "C22H12Cl2", "space_group": "P2_1/c", "property": "band gap", "method": {"name": "HSE06, without phonons or spin–orbit coupling, but for the values that name the coupling", "program": "dft", "known_error": ""}, "notes": ["HSE06's band edges were sought on its k-mesh, at points where the ground state's bands lie at or near their edges, and where its own levels pointed to a narrower gap. So a place that symmetry doesn't fix is usually taken from those bands, and is only rough.", "Coordinates of k are in the reciprocal axes of the conventional cell."], "values": {"band_gap_eV": 1.06, "gap_type": "direct", "valence_top_at": "near k = (0.5, 0.48, 0)", "conduction_bottom_at": "near k = (0.5, 0.48, 0)", "least_direct_gap_eV": 1.06, "band_gap_with_spin_orbit_eV": 1.06}, "structure": {"cell": {"a": 8.613, "b": 4.978, "c": 17.168, "beta": 97.62}, "sites": [["C", "4e", -0.0003, 0.0893, 0.1146], ["C", "4e", 0.0026, 0.7056, 0.9418], ["C", "4e", 0.1332, 0.5599, 0.6387], ["C", "4e", 0.1354, 0.5488, 0.9658], ["C", "4e", 0.1358, 0.7327, 0.1961], ["C", "4e", 0.139, 0.1537, 0.5228], ["C", "4e", 0.2692, 0.5892, 0.2185], ["C", "4e", 0.273, 0.1922, 0.0476], ["C", "4e", 0.2742, 0.5059, 0.6043], ["C", "4e", 0.4083, 0.643, 0.1847], ["C", "4e", 0.4106, 0.6606, 0.6295], ["H", "4e", 0.0289, 0.6906, 0.2211], ["H", "4e", 0.1065, 0.5469, 0.3603], ["H", "4e", 0.2707, 0.0699, 0.7618], ["H", "4e", 0.3792, 0.2309, 0.022], ["H", "4e", 0.4837, 0.1195, 0.8966], ["H", "4e", 0.5125, 0.5256, 0.2036], ["Cl", "4e", 0.3026, 0.6043, 0.9219]], "relaxed_in": "r²SCAN+rVV10", "starting_structure": "a measured one from the Crystallography Open Database"}, "ground_state": {"method": "r²SCAN+rVV10", "program": "dft", "energy_above_hull_meV_per_atom": 174, "band_gap_eV": 0.66, "magnetic_order": "none"}, "notes_on_the_results": {"notes": ["Spin–orbit coupling doesn't change the gap in r²SCAN on this structure, and so is taken not to change HSE06's."]}, "run_times": {"this_property": ["HSE06 single point with band energies (72 atoms, 18 k-points, bands at 7 k-points): 35 s on 32 vCPUs (AMD EPYC).", "r²SCAN single point, 2 runs (72 atoms): 11 s (12 k-points) and 23 s (60 k-points) on 16 vCPUs (Intel Xeon).", "r²SCAN single point with band energies, 6 runs (72 atoms, 32 k-points): from 11 s (bands at 10 k-points) to 33 s (bands at 89 k-points) on 16 vCPUs, summing to 1.9 min.", "r²SCAN+SOC single point with band energies (72 atoms, 24 k-points, with a search for the band edges over many further k-points): 2.3 min on 16 vCPUs (Intel Xeon).", "Together these used 94 vCPU-minutes.", "Of these, the runs added for a study of the band edges with spin–orbit coupling (methods run: r²SCAN, r²SCAN+SOC) used 76 vCPU-minutes.", "A calculation may also rest on runs that weren't added for it."]}}